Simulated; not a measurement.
{"series": "Ions by the loss of Cl from ZrClₙ(NH2), in the gas", "what_changes": "the number of Cl ligands, n", "about": "These values are gathered from the members' own records, and the series may have further members that aren't given here. A pair of members is compared in the methods that have both. The methods disagree on it if two put it in opposite orders, each by more than any stated margin, and it's otherwise too close to tell if one is within that margin. Signs are counted likewise. A percentage is null where the mean size is within the margin. Agreement between methods doesn't show that they're right.", "quantities": [{"quantity": "the threshold at 0 K of dissociative attachment, with the electron on what is lost, in eV", "methods_and_checks": ["A threshold is the least energy that an electron has to bring for the parts at rest, with no barrier or resonance calculated, and a negative one means that the step gives out energy. Single points in PySCF, in a triple-zeta basis with diffuse functions (quadruple zeta for CCSD(T)), on ωB97X-D3(BJ) structures, with a shared spin–orbit shift and, unless the value is vertical, zero-point energy. A member may never have been made. Each ion has the lowest form that any start reached. Other isomers weren't searched for, and may lie lower. Thresholds of attachment aren't checked against measurements."], "members": [{"member": "e⁻ + ZrCl(NH2) → Zr(NH2) + Cl⁻", "note": "The methods disagree on the spin of Zr(NH2): the quartet is lower in PBE0-D3(BJ) and r²SCAN-D4, by up to 0.06 eV. The relaxed Zr(NH2) is taken as the doublet in every method. The singlet of ZrCl(NH2) lies too close to its triplet to be sure of its spin. Its own record has more doubts.", "ωB97M-V": 1.54, "PBE0-D3(BJ)": 1.83, "r²SCAN-D4": 1.84, "B2GP-PLYP-D3(BJ)": 1.72, "CCSD(T)": 1.51}, {"member": "e⁻ + ZrCl2(NH2) → ZrCl(NH2) + Cl⁻", "note": "The singlet of ZrCl(NH2) lies too close to its triplet to be sure of its spin.", "ωB97M-V": 1.87, "PBE0-D3(BJ)": 1.85, "r²SCAN-D4": 1.87, "B2GP-PLYP-D3(BJ)": 1.96, "CCSD(T)": 1.94}, {"member": "e⁻ + ZrCl3(NH2) → ZrCl2(NH2) + Cl⁻", "ωB97M-V": 1.36, "PBE0-D3(BJ)": 1.4, "r²SCAN-D4": 1.41, "B2GP-PLYP-D3(BJ)": 1.49, "CCSD(T)": 1.43}], "agreement": {"margin": 0.05, "all methods": {"on_each_member's_sign": {"agree": 3, "disagree": 0}, "on_each_pair's_order": {"agree": 2, "disagree": 0, "too_close_to_tell": 1}}, "PBE0-D3(BJ) against ωB97M-V": {"on_each_member's_sign": {"agree": 3, "disagree": 0}, "on_each_pair's_order": {"agree": 2, "disagree": 0, "too_close_to_tell": 1}, "mean_difference": 0.103, "mean_absolute_difference_as_percent_of_the_mean_size": 7.3, "mean_absolute_difference_in_changes_between_members_as_percent_of_their_mean_size": 60.8}, "r²SCAN-D4 against ωB97M-V": {"on_each_member's_sign": {"agree": 3, "disagree": 0}, "on_each_pair's_order": {"agree": 2, "disagree": 0, "too_close_to_tell": 1}, "mean_difference": 0.117, "mean_absolute_difference_as_percent_of_the_mean_size": 7.3, "mean_absolute_difference_in_changes_between_members_as_percent_of_their_mean_size": 58.8}, "B2GP-PLYP-D3(BJ) against ωB97M-V": {"on_each_member's_sign": {"agree": 3, "disagree": 0}, "on_each_pair's_order": {"agree": 3, "disagree": 0}, "mean_difference": 0.133, "mean_absolute_difference_as_percent_of_the_mean_size": 8.4, "mean_absolute_difference_in_changes_between_members_as_percent_of_their_mean_size": 17.6}, "CCSD(T) against ωB97M-V": {"on_each_member's_sign": {"agree": 3, "disagree": 0}, "on_each_pair's_order": {"agree": 3, "disagree": 0}, "mean_difference": 0.0367, "mean_absolute_difference_as_percent_of_the_mean_size": 3.6, "mean_absolute_difference_in_changes_between_members_as_percent_of_their_mean_size": 19.6}}}, {"quantity": "the threshold at 0 K of dissociative ionisation, in eV", "methods_and_checks": ["A threshold is the least energy that an electron has to bring for the parts at rest, with no barrier or resonance calculated, and a negative one means that the step gives out energy. Single points in PySCF, in a triple-zeta basis with diffuse functions (quadruple zeta for CCSD(T)), on ωB97X-D3(BJ) structures, with a shared spin–orbit shift and, unless the value is vertical, zero-point energy. A member may never have been made. Each ion has the lowest form that any start reached. Other isomers weren't searched for, and may lie lower. The check that follows covers only the members that are marked as within it. On 16 measured thresholds of dissociative ionisation (of halomethanes, three hydrides and three carbonyls), ωB97M-V is off by a mean of 0.25 eV (2.1%), which passes the limit of 3% that was set beforehand, as do its trends."], "members": [{"member": "e⁻ + ZrCl(NH2) → Zr(NH2)⁺ + Cl + 2 e⁻", "note": "The singlet of ZrCl(NH2) lies too close to its triplet to be sure of its spin.", "ωB97M-V": 11.2, "PBE0-D3(BJ)": 11.23, "r²SCAN-D4": 11.29, "B2GP-PLYP-D3(BJ)": 11.24, "CCSD(T)": 11.26}, {"member": "e⁻ + ZrCl2(NH2) → ZrCl(NH2)⁺ + Cl + 2 e⁻", "ωB97M-V": 11.96, "PBE0-D3(BJ)": 11.91, "r²SCAN-D4": 11.97, "B2GP-PLYP-D3(BJ)": 12.0, "CCSD(T)": 12.03}, {"member": "e⁻ + ZrCl3(NH2) → ZrCl2(NH2)⁺ + Cl + 2 e⁻", "ωB97M-V": 12.09, "PBE0-D3(BJ)": 12.03, "r²SCAN-D4": 12.07, "B2GP-PLYP-D3(BJ)": 12.11, "CCSD(T)": 12.12}], "agreement": {"margin": 0.05, "all methods": {"on_each_member's_sign": {"agree": 3, "disagree": 0}, "on_each_pair's_order": {"agree": 3, "disagree": 0}}, "PBE0-D3(BJ) against ωB97M-V": {"on_each_member's_sign": {"agree": 3, "disagree": 0}, "on_each_pair's_order": {"agree": 3, "disagree": 0}, "mean_difference": -0.0267, "mean_absolute_difference_as_percent_of_the_mean_size": 0.4, "mean_absolute_difference_in_changes_between_members_as_percent_of_their_mean_size": 10.1}, "r²SCAN-D4 against ωB97M-V": {"on_each_member's_sign": {"agree": 3, "disagree": 0}, "on_each_pair's_order": {"agree": 3, "disagree": 0}, "mean_difference": 0.0267, "mean_absolute_difference_as_percent_of_the_mean_size": 0.3, "mean_absolute_difference_in_changes_between_members_as_percent_of_their_mean_size": 12.4}, "B2GP-PLYP-D3(BJ) against ωB97M-V": {"on_each_member's_sign": {"agree": 3, "disagree": 0}, "on_each_pair's_order": {"agree": 3, "disagree": 0}, "mean_difference": 0.0333, "mean_absolute_difference_as_percent_of_the_mean_size": 0.3, "mean_absolute_difference_in_changes_between_members_as_percent_of_their_mean_size": 2.2}, "CCSD(T) against ωB97M-V": {"on_each_member's_sign": {"agree": 3, "disagree": 0}, "on_each_pair's_order": {"agree": 3, "disagree": 0}, "mean_difference": 0.0533, "mean_absolute_difference_as_percent_of_the_mean_size": 0.5, "mean_absolute_difference_in_changes_between_members_as_percent_of_their_mean_size": 4.5}}}, {"quantity": "the threshold at 0 K of dissociative attachment, with the electron on what remains, in eV", "methods_and_checks": ["A threshold is the least energy that an electron has to bring for the parts at rest, with no barrier or resonance calculated, and a negative one means that the step gives out energy. Single points in PySCF, in a triple-zeta basis with diffuse functions (quadruple zeta for CCSD(T)), on ωB97X-D3(BJ) structures, with a shared spin–orbit shift and, unless the value is vertical, zero-point energy. A member may never have been made. Each ion has the lowest form that any start reached. Other isomers weren't searched for, and may lie lower. Thresholds of attachment aren't checked against measurements."], "members": [{"member": "e⁻ + ZrCl(NH2) → Zr(NH2)⁻ + Cl", "note": "The singlet of ZrCl(NH2) lies too close to its triplet to be sure of its spin. In the reference determinant of B2GP-PLYP-D3(BJ), Zr(NH2)⁻ is a mixture of spins (⟨S²⟩ is 2.16, against 2.00 for a pure triplet), which makes B2GP-PLYP-D3(BJ) less sure.", "ωB97M-V": 4.7, "PBE0-D3(BJ)": 4.77, "r²SCAN-D4": 4.83, "B2GP-PLYP-D3(BJ)": 4.84, "CCSD(T)": 4.58}, {"member": "e⁻ + ZrCl2(NH2) → ZrCl(NH2)⁻ + Cl", "ωB97M-V": 4.43, "PBE0-D3(BJ)": 4.56, "r²SCAN-D4": 4.73, "B2GP-PLYP-D3(BJ)": 4.5, "CCSD(T)": 4.33}, {"member": "e⁻ + ZrCl3(NH2) → ZrCl2(NH2)⁻ + Cl", "ωB97M-V": 4.02, "PBE0-D3(BJ)": 4.18, "r²SCAN-D4": 4.19, "B2GP-PLYP-D3(BJ)": 4.1, "CCSD(T)": 3.93}], "agreement": {"margin": 0.05, "all methods": {"on_each_member's_sign": {"agree": 3, "disagree": 0}, "on_each_pair's_order": {"agree": 3, "disagree": 0}}, "PBE0-D3(BJ) against ωB97M-V": {"on_each_member's_sign": {"agree": 3, "disagree": 0}, "on_each_pair's_order": {"agree": 3, "disagree": 0}, "mean_difference": 0.12, "mean_absolute_difference_as_percent_of_the_mean_size": 2.7, "mean_absolute_difference_in_changes_between_members_as_percent_of_their_mean_size": 13.2}, "r²SCAN-D4 against ωB97M-V": {"on_each_member's_sign": {"agree": 3, "disagree": 0}, "on_each_pair's_order": {"agree": 3, "disagree": 0}, "mean_difference": 0.2, "mean_absolute_difference_as_percent_of_the_mean_size": 4.6, "mean_absolute_difference_in_changes_between_members_as_percent_of_their_mean_size": 25.0}, "B2GP-PLYP-D3(BJ) against ωB97M-V": {"on_each_member's_sign": {"agree": 3, "disagree": 0}, "on_each_pair's_order": {"agree": 3, "disagree": 0}, "mean_difference": 0.0967, "mean_absolute_difference_as_percent_of_the_mean_size": 2.2, "mean_absolute_difference_in_changes_between_members_as_percent_of_their_mean_size": 10.3}, "CCSD(T) against ωB97M-V": {"on_each_member's_sign": {"agree": 3, "disagree": 0}, "on_each_pair's_order": {"agree": 3, "disagree": 0}, "mean_difference": -0.103, "mean_absolute_difference_as_percent_of_the_mean_size": 2.4, "mean_absolute_difference_in_changes_between_members_as_percent_of_their_mean_size": 4.4}}}]}